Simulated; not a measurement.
{"formula": "V2Se", "space_group": "C2/m", "property": "plasma frequency and Fermi velocity", "method": {"name": "r²SCAN", "program": "The DFT code and BoltzTraP2 26.3.1", "known_error": "In our tests on 28 metals, its plasma frequencies missed the measured ones by 13% in the median and were mostly too high, most of all in the magnets Fe and FeSn, at 1.7 and 2.6 times the measured."}, "notes": ["BoltzTraP2 interpolated the bands from 410 irreducible k-points. The sums over the Fermi surface are at 300 K, without spin–orbit coupling. The plasma frequency is Drude's, unscreened. All electrons are taken to have one mean free path λ, which isn't calculated. Correlations that make electrons heavier are left out.", "These are the figures of the magnetic order that is given, and can change much with that order.", "The remaining notes are on the crystal's structure and ground state.", "r²SCAN can give a metal moments that are too large, or that the real one lacks, and can choose the wrong order.", "r²SCAN's large moments on V made several metals' volumes over 5% too large in our tests."], "structure": {"cell": {"a": 13.33, "b": 3.294, "c": 8.713, "beta": 86.57}, "sites": [["V", "4i", 0.0834, 0, 0.0871], ["V", "4i", 0.2104, 0, 0.3618], ["V", "4i", 0.2618, 0, 0.883], ["V", "4i", 0.4099, 0, 0.1451], ["Se", "4i", 0.1489, 0, 0.6435], ["Se", "4i", 0.4278, 0, 0.6973]], "relaxed_in": "r²SCAN", "starting_structure": "a calculated one from the Alexandria database"}, "values": {"plasma_frequency_eV": 1.41, "rms_fermi_velocity_1e5_m_per_s": 1.55, "resistivity_times_mean_free_path_1e-16_ohm_m2": 40.5, "lowest_plasma_frequency_eV": 1.13, "highest_plasma_frequency_eV": 1.63, "resistivity_times_mean_free_path_along_best_axis_1e-16_ohm_m2": 30.2, "resistivity_times_mean_free_path_along_worst_axis_1e-16_ohm_m2": 61.6}, "ground_state": {"method": "r²SCAN", "program": "dft", "energy_above_hull_meV_per_atom": 115, "magnetic_order": "antiferromagnetic"}, "notes_on_the_results": {"notes": ["The plasma frequency is 1.63 eV along b, 1.44 at 4° from c and 1.13 at 4° from the normal to the bc plane, with a root mean square of 1.41. On their own k-mesh, these sums have 0.51 states per eV and atom at the Fermi level.", "The resistivity times λ is 30.2 × 10⁻¹⁶ Ω m² along b, 40.4 at 5° from c and 61.6 at 5° from the normal to the bc plane, with a harmonic mean of 40.5."]}, "run_times": {"this_property": ["r²SCAN single point with band energies, 5 runs (24 atoms, 240 k-points, spin-polarised): from 74 s (bands at 63 k-points) to 3.4 min (bands at 320 k-points) on 16 vCPUs (AMD EPYC), summing to 13 min.", "BoltzTraP2, band interpolation and Boltzmann transport, 3 runs (24 atoms, 24 bands): from 4 s (63 irreducible k-points) to 7 s (410 irreducible k-points) on 4 vCPUs (Intel Xeon), summing to 15 s.", "Together these used 3.4 vCPU-hours."]}}